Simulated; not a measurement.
{"film": "amorphous In–Ga oxide (In:Ga = 3:1)", "defect": "an added H₂ molecule", "series": "H₂ molecules in amorphous In–Ga oxide (In:Ga = 3:1), from site to site", "method": "Plane-wave PAW DFT in our DFT code, at the one k-point (¼, ¼, ¼) and at the film's own fixed lattice. r²SCAN found the structures, with the middle of a smooth cutoff at 330 eV in the searches and then at 540 eV. HSE06, DD-PBE0 and HISS are single points at those structures, at 510 eV. DD-PBE0 has 1/ε∞ = 0.255 of exact exchange, by the film's calculated ε∞, and HISS is a double range-separated hybrid. An even number of electrons was relaxed without spin, and then tested for a lower magnetic state in r²SCAN, but in the hybrids only at saddles with a narrow gap. \"HSE06, relaxed\" is no single point, but has each structure converged again in HSE06. At each charge DFT relaxed starting structures about the site, and for a full shell that stayed there a learned potential proposed more. The lowest form at the site was taken, which needn't be the lowest in the cell. Where hops were searched, it then settled, step by step, into any lower minimum that it reaches with its electrons kept, either over less than 0.2 eV or, if that minimum is no hop away, by a way no higher than its lowest hop. Values are for the settled form unless they say otherwise. Only intact H₂ was searched, and a split pair may lie lower. Its turning is treated as a harmonic vibration, which is crude in a wide void. A formation energy has the Fermi level at the conduction edge, counts O from ½O₂ and H from ½H₂ at rest, and has Kumagai and Oba's correction for a charge's images. A level (q/q′) is the Fermi level at which those charges tie. Levels are counted from the same method's conduction edge in the perfect cell, with its atoms at rest, so a negative one is in the gap and a positive one in the band. That edge is at Γ, from a 2×2×2 mesh. Electrons that spread over more than a quarter of the atoms are the band's, and give no value. Atoms' shares and charges, lengths and harmonic wavenumbers are r²SCAN's. A free energy adds the ideal gas and three modes for each atom that comes or goes, and no other change in the film's vibrations or edges. To see whether the glass itself had relaxed, each full shell's form was undone, with any missing O put back in the best of up to 25 holes. A form one hop away wasn't, and may include such a gain. It's the end of one of the lowest few hops, and others may end lower. In, Ga and Zn count as bonded to O within 2.65, 2.35 and 2.5 Å, and to H within 2.45, 2.2 and 2.25. A bond to O is broken or made if it passes that by 0.15 Å on both sides. Coordinates are in Å from the O, the vacant site, the H or the middle of two H.", "film's_making": "The film is modelled by 8 cubic, periodic and stoichiometric cells of 180 atoms, with no surface and no hydrogen of their own. A learned potential cooled each from a melt, at 10 K/ps from 1,900 to 700 K, at no pressure. r²SCAN relaxed the cells to zero pressure, though a cube keeps a shear stress of about 1 GPa, and aged them: it put a vacancy (neutral, and +2) or a proton at each O, or a hydride beside each metal atom, relaxed, undid that and relaxed again, and kept any form that was over 0.04 eV lower with no O–O or metal–metal bond. A wider search can still find lower ones. A sputtered or ALD film isn't made so, and its structure may differ.", "known_errors": "At 34 sites r²SCAN's search was repeated with twice the effort and another seed. Of their 60 forms, 49 kept their energy within 0.05 eV. Seven came out lower, by up to 0.4 eV (about 30% of r²SCAN's gap), and four higher, by up to 0.75. Forms in five compositions were relaxed again in cells eight times as large, in r²SCAN at the lower cutoff and with no new search. Some bare vacancies then gave their electrons to the band, and fell by 0.4 to 1.5 eV (30% of r²SCAN's gap or more), so the small cell can hold forms that a film wouldn't. They were all three neutral ones whose filled level lay within 0.3 eV of the conduction edge, three of 13 from there to 0.7, and seven of nine at +1 within 0.6, but none of 13 deeper forms. With electrons kept at the defect, 39 levels moved by 0.05 eV (root mean square; 4% of that gap), and 81 formation energies by 0.06, but 20 others, in which more than five atoms move over 0.5 Å, by 0.18 (15%). At the same structures, 16 r²SCAN levels differed in VASP by 0.04 eV, and 40 formation energies by 0.07 (root mean squares; 3 and 5% of the gap). From each method's conduction edge, 29 levels lay on average 0.57 eV higher in r²SCAN than in the RPA with G₀W₀'s edge, and 0.40 higher in HSE06 (19 and 14% of G₀W₀'s gap). DD-PBE0's and HISS's differed from the RPA's by 2 and 5% of it (root mean squares), though their gaps are 17% wider.", "lab_check": "We found no measured energy of H₂ in such a film, so that is unchecked. In crystalline ZnO, r²SCAN's harmonic H–H stretch was 1.4% under the one that measured lines imply.", "cell": {"atoms": "In54 Ga18 O108", "side_Å": 13.35, "film's_density_g/cm³": 6.51}, "site": "cell 3, site 104, an O that was chosen beside its cell's widest void", "cell's_gap_eV": {"r²SCAN": 1.28, "HSE06": 2.26, "DD-PBE0": 3.0, "HISS": 3.2, "HSE06, relaxed": 2.31}, "charges": [{"charge": "0", "starting_structures": "32, of which 2 went to another place or bonding", "hydrogen_is": "H₂", "hydrogen": [{"nearest_O_Å": 2.172, "other_H_Å": 0.748, "Bader_charge_e": 0.05}, {"nearest_O_Å": 2.387, "other_H_Å": 0.748, "Bader_charge_e": -0.06}], "from_the_chosen_site_Å": 2.46, "film's_change": {"furthest_move": "O by 0.09 Å"}, "atoms_within_3.5_Å_xyz": "H -0.02 -0.26 -0.27; H 0.02 0.26 0.27; Ga -0.34 -1.36 2.02; O 0.27 -0.82 -2.35; O 0.18 0.39 2.65; O 1.86 1.85 -0.92; O -2.08 -0.76 1.71; O -1.34 2.12 -1.26; O 0.60 -2.56 1.07; O -2.57 -1.14 -1.38; O 2.70 -0.21 1.60; Ga 2.85 1.32 0.63; O 2.70 -1.23 -1.26; Ga 0.38 2.81 -1.56; Ga -1.48 -0.78 -2.78; In 1.93 0.41 -2.59; In 2.62 -2.14 0.70; O 0.00 3.37 0.78", "H's_wavenumbers_cm⁻¹": [4293, 589, 551, 460, 358, 321], "formation_energy_eV": {"r²SCAN": 0.14, "HSE06": 0.24, "DD-PBE0": 0.23, "HISS": 0.17, "HSE06, relaxed": 0.24}, "to_add_for_a_free_energy_eV": {"for its H, against 0.05 bar of H₂": {"100 °C": 0.61, "250 °C": 0.82, "400 °C": 1.03}}}], "note_on_the_runs": "A run of rough relaxations has up to four, with the time of all and the steps of the longest.", "run_times": ["rough r²SCAN relaxations of a search, in our DFT code, 11 runs (180 to 182 atoms): 38 to 443 s each on 8 vCPUs (AMD EPYC, Intel Xeon).", "relaxations with a learned potential, and not DFT (182 atoms): 9 s on one shared H100.", "r²SCAN relaxation and single point, in our DFT code, 2 runs (180 to 182 atoms): 208 to 325 s each on 8 vCPUs (AMD EPYC).", "single points in HSE06, DD-PBE0, HISS, with the search for lower states, in our DFT code (182 atoms): 42 s on one H100.", "HSE06 relaxation and single point, in our DFT code (182 atoms): 27 s on one H100.", "r²SCAN force constants by finite differences, in our DFT code (182 atoms): 578 s on 8 vCPUs (Intel Xeon).", "the molecule H₂ in each method, in our DFT code (2 atoms): 44 s on one H200.", "single points in HSE06, DD-PBE0, HISS, with the search for lower states, in our DFT code (180 atoms): 824 s on 16 vCPUs (AMD EPYC).", "HSE06 relaxation and single point, in our DFT code (180 atoms): 433 s on 16 vCPUs (AMD EPYC).", "single points in r²SCAN, HSE06, DD-PBE0, HISS, with the search for lower states, in our DFT code (180 atoms): 4,662 s on 32 vCPUs (Intel Xeon).", "single points in HSE06, with the search for lower states, in our DFT code (180 atoms): 46 s on one H100."]}